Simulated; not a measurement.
{"formula": "LaMnGa4", "space_group": "Pmma", "property": "relaxed structure and formation energy", "method": {"name": "r²SCAN", "program": "dft", "known_error": "On magnetic metals in our tests, it missed measured formation enthalpies by 0.08 eV per atom and volumes by 2% on average. Its competing phases and elements may have used any of our builds. Put on one zero, their energies agreed within 0.13 meV per atom in nine of ten, but about one magnetic run in fifty ended in another state."}, "notes": ["A learned potential took the relaxation's first steps, and DFT finished it. No distortion of lower symmetry was looked for, except any that an order of spins or orbitals brings, so the crystal may be unstable against one.", "The hull is built from a list of measured and predicted phases of these elements, in the same method. Most of those were relaxed by a learned potential and then loosely by DFT, which in a few left the potential's cell as it was.", "In our tests the cohesive energies of 22 transition metals missed by 0.4 eV per atom on average, and a compound carries its elements' errors in proportion.", "The states at the Fermi level are averaged over about 0.1 eV.", "A label such as Ga1 counts that element's sites, in the structure's order.", "Our list of phases has no other structure of this formula, so none was compared.", "r²SCAN can give a metal moments that are too large, or that the real one lacks, and can choose the wrong order."], "structure": {"cell": {"a": 7.694, "b": 4.177, "c": 7.119}, "sites": [["La", "2e", 0.25, 0, 0.3651], ["Mn", "2e", 0.25, 0, 0.799], ["Ga", "2a", 0, 0, 0], ["Ga", "2f", 0.25, 0.5, 0.038], ["Ga", "4j", 0.0709, 0.5, 0.6836]], "relaxed_in": "r²SCAN", "before_relaxation": {"source": "a calculated one from the Alexandria database", "space_group": "Pmma", "cell": {"a": 7.711, "b": 4.13, "c": 7.096}, "sites": [["La", "2e", 0.25, 0, 0.3709], ["Mn", "2e", 0.25, 0, 0.8047], ["Ga", "2a", 0, 0, 0], ["Ga", "2f", 0.25, 0.5, 0.0411], ["Ga", "4j", 0.0699, 0.5, 0.69]]}}, "values": {"formation_energy_eV_per_atom": -0.417, "energy_above_hull_meV_per_atom": 116, "cohesive_energy_eV_per_atom": 3.5, "band_gap_eV": 0.0, "states_at_fermi_level_per_eV_per_atom": 0.34, "unenhanced_sommerfeld_coefficient_mJ_per_K2_per_mol_of_atoms": 0.8, "density_g_per_cm3": 6.86, "volume_Å3_per_atom": 19.06, "magnetic_order": "antiferromagnetic", "kind_of_order_is_decided_in_this_method": true, "net_moment_μB_per_formula_unit": 0.0, "dimensions_of_bonding": 3, "is_polar": false, "nearest_neighbours_Å": {"Mn–Ga": 2.4, "La–Mn": 3.09}, "neighbours": {"La": "1 Mn at 3.09 Å and 12 Ga at 3.13 to 3.38 Å", "Mn": "8 Ga (2 at 2.40, 4 at 2.63 and 2 at 2.69 Å) and 1 La at 3.09 Å", "Ga1": "2 Mn at 2.40 Å (180° apart), 8 Ga (4 at 2.85 and 4 at 3.12 Å) and 2 La at 3.23 Å [distorted cuboctahedron]", "Ga2": "2 Mn at 2.69 Å, 8 Ga (4 at 2.85, 2 at 2.87 and 2 at 3.17 Å) and 2 La at 3.13 Å [distorted cuboctahedron]", "Ga3": "2 Mn at 2.63 Å, 6 Ga at 2.76 to 3.17 Å and 4 La (2 at 3.25 and 2 at 3.38 Å)"}, "lowest_mixture_of_other_formulas": [{"formula": "LaGa3", "space_group": "C2/m", "share_of_atoms": 0.667, "formation_energy_eV_per_atom": -0.682, "structure_is_by_analogy": true}, {"formula": "MnGa", "space_group": "P4/mmm", "share_of_atoms": 0.333, "formation_energy_eV_per_atom": -0.236, "structure_is_from": "the Materials Project"}], "energy_above_that_mixture_meV_per_atom": 116}, "notes_on_the_results": {"notes": ["The formation energy is relative to double hcp La, antiferromagnetic δ-Mn (lower in r²SCAN than its usual form) and α-Ga."]}, "run_times": {"relaxation_and_ground_state": ["The learned potential PET-OMat, first guess at the structure, which DFT may not use (12 atoms): 9 s on 4 vCPUs (AMD EPYC).", "r²SCAN single point, 6 runs (12 atoms): from 14 s (160 k-points, light settings) to 39 s (160 k-points, spin-polarised, light settings) on 4 vCPUs (Intel Xeon), summing to 2.8 min.", "r²SCAN single point, 18 runs (spin-polarised): from 8 s (12 atoms, 192 k-points, light settings) to 29 s (12 atoms, 400 k-points) on 16 vCPUs, summing to 4.2 min.", "r²SCAN relaxation, 2 runs (12 atoms, 168 k-points, spin-polarised): 21 s (7 steps) and 34 s (6 steps) on 16 vCPUs (Intel Xeon).", "r²SCAN single point with band energies (12 atoms, 400 k-points, bands at 198 k-points, spin-polarised): 61 s on 16 vCPUs (Intel Xeon).", "Together these used 1.8 vCPU-hours."]}}